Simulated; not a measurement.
{"formula": "K3InV2O8", "space_group": "P-3m1", "property": "Bader charges", "method": {"name": "r²SCAN, with Bader's analysis of the density", "program": "our DFT code", "known_error": "In our tests on over 100 crystals, our DFT code's and VASP's mean charges of an element differed by 0.01 e in the median, and by about 0.3 e at most, in perchlorates, where our DFT code's match a calculation with all the electrons."}, "notes": ["Sites are numbered by element in the order of the structure's list, and are given only where an element's atoms differ by 0.05 e or more.", "A Bader charge is not an oxidation state: in a salt it's usually smaller, and in an alloy it also counts how the atoms share the space.", "Our own script averages the atoms' charges, and gives any maximum of the density on a bond between two like atoms of a non-metal or metalloid to those atoms.", "The remaining notes are on the crystal's structure and ground state.", "In a chromate or an alkali metal's vanadate, the gap in r²SCAN can be too wide, as four were by 15 to 23% in our tests."], "structure": {"cell": {"a": 5.795, "c": 7.442}, "sites": [["K", "1a", 0, 0, 0], ["K", "2d", "1/3", "2/3", 0.3191], ["In", "1b", 0, 0, 0.5], ["V", "2d", "1/3", "2/3", 0.7545], ["O", "2d", "1/3", "2/3", 0.9753], ["O", "6i", 0.1715, 0.8285, 0.6733]], "relaxed_in": "r²SCAN", "starting_structure": "a calculated one, made by putting other elements into a structure from the Materials Project or the Crystallography Open Database and relaxing it with the learned potential PET-OMat"}, "values": {"mean_charges_e": {"K": 0.87, "In": 2.07, "V": 2.24, "O": -1.14}, "charges_of_unlike_sites_e": {"O1": -1.02, "O2": -1.19}, "mean_basin_volumes_Å3": {"K": 18.9, "In": 11.3, "V": 7.4, "O": 16.7}}, "ground_state": {"method": "r²SCAN", "program": "our DFT code", "energy_above_hull_meV_per_atom": 0, "magnetic_order": "none"}, "run_times": {"this_property": ["Our DFT code, r²SCAN single point with Bader charges (14 atoms, 240 k-points): 30 s on 4 vCPUs (Intel Xeon)."]}}